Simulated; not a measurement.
{"formula": "Tl2SiS3", "space_group": "C2/m", "property": "band gap", "method": {"name": "HSE06, without phonons or spin–orbit coupling, but for the values that name the coupling", "program": "dft", "known_error": "In our tests on 150 semiconductors to which it gave 1 to 4 eV, HSE06 missed the measured gap by 0.3 eV on average, and was up to about 1 eV too narrow in ionic ones."}, "notes": ["HSE06's band edges were sought on its k-mesh, at points where the ground state's bands lie at or near their edges, and where its own levels pointed to a narrower gap. So a place that symmetry doesn't fix is usually taken from those bands, and is only rough.", "The change that spin–orbit coupling makes to the gap is from HSE06 made self-consistent with it.", "In our tests on 16 gaps under 4 eV, HSE06 with the coupling was 0.2 eV narrower than measured on average, and it can be 1 eV narrower in an ionic crystal.", "Coordinates of k are in the reciprocal axes of the conventional cell."], "caution": "The crystal's structure or ground state is in some doubt; see the notes after the results.", "values": {"band_gap_eV": 2.5, "gap_type": "indirect, but nearly direct", "valence_top_at": "near k = (0, 0.52, 0)", "conduction_bottom_at": "near k = (0, 0.58, 0)", "least_direct_gap_eV": 2.52, "least_direct_gap_at": "near k = (0, 0.55, 0)", "band_gap_with_spin_orbit_eV": 2.35, "least_direct_gap_with_spin_orbit_eV": 2.36}, "measured": ["Measured on Tl2SiS3 (P-1): band gap 2.6 eV."], "structure": {"cell": {"a": 12.248, "b": 6.602, "c": 9.065, "beta": 121.58}, "sites": [["Tl", "4i", 0.1075, 0, 0.3925], ["Tl", "4i", 0.2999, 0, 0.1755], ["Si", "4i", 0.3891, 0, 0.8236], ["S", "4g", 0, 0.2553, 0], ["S", "4i", 0.201, 0, 0.7711], ["S", "4i", 0.4031, 0, 0.6039]], "relaxed_in": "r²SCAN+rVV10", "starting_structure": "a calculated one from the Open Quantum Materials Database"}, "ground_state": {"method": "r²SCAN+rVV10", "program": "dft", "energy_above_hull_meV_per_atom": 5, "band_gap_eV": 2.13, "band_gap_with_spin_orbit_eV": 1.98, "magnetic_order": "none"}, "notes_on_the_results": {"notes": ["At their nearest, the two edges' k-points lie 0.06 Å⁻¹ apart.", "The remaining notes are on the crystal's structure and ground state.", "The crystal lies 5 meV per atom above another structure of this formula, one from the Materials Project in space group P-1."]}, "run_times": {"this_property": ["HSE06 single point with band energies, 2 runs (12 atoms): 16 s (16 k-points, bands at 4 k-points) and 17 s (36 k-points, bands at 7 k-points) on 16 vCPUs (Intel Xeon).", "HSE06+SOC single point with band energies (12 atoms, 16 k-points, bands at 4 k-points): 91 s on 16 vCPUs (Intel Xeon).", "Together these used 33 vCPU-minutes."]}}